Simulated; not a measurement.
{"formula": "TlNbF6", "space_group": "R-3", "property": "Bader charges", "method": {"name": "r²SCAN, with Bader's analysis of the density", "program": "our DFT code", "known_error": "In our tests on over 100 crystals, our DFT code's and VASP's mean charges of an element differed by 0.01 e in the median, and by about 0.3 e at most, in perchlorates, where our DFT code's match a calculation with all the electrons."}, "notes": ["A Bader charge is not an oxidation state: in a salt it's usually smaller, and in an alloy it also counts how the atoms share the space.", "Our own script averages the atoms' charges, and gives any maximum of the density on a bond between two like atoms of a non-metal or metalloid to those atoms.", "The values leave out spin–orbit coupling.", "The remaining notes are on the crystal's structure and ground state.", "The gap of a halide in r²SCAN is typically 25 to 35% too narrow, by our tests."], "caution": "The crystal's structure or ground state is in some doubt; see the notes after the results.", "values": {"mean_charges_e": {"Tl": 0.95, "Nb": 3.16, "F": -0.69}, "mean_basin_volumes_Å3": {"Tl": 32.2, "Nb": 8.5, "F": 17.5}}, "structure": {"cell": {"a": 5.557, "c": 17.285}, "sites": [["Tl", "3a", 0, 0, 0], ["Nb", "3b", 0, 0, 0.5], ["F", "18f", -0.039, 0.2572, 0.5643]], "relaxed_in": "r²SCAN", "starting_structure": "a calculated one, made by putting other elements into a structure from the Materials Project or the Crystallography Open Database and relaxing it with the learned potential PET-OMat"}, "ground_state": {"method": "r²SCAN", "program": "our DFT code", "energy_above_hull_meV_per_atom": 27, "magnetic_order": "none"}, "notes_on_the_results": {"notes": ["The basins leave out 5% of the cell, where the density is under 0.001 electrons per bohr³.", "The remaining notes are on the crystal's structure and ground state.", "The crystal's relaxation moved far from the starting structure.", "The crystal lies 27 meV per atom above another structure of this formula, one from our own calculations in space group R-3 too but with its atoms arranged differently."]}, "run_times": {"this_property": ["Our DFT code, r²SCAN single point with Bader charges (8 atoms, 245 k-points): 7 s on 4 vCPUs (Intel Xeon)."]}}